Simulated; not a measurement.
{"material": "amorphous Ti₃₈Zr₃₄Ta₂₈ oxide", "nominal_atomic_percent": {"O": 68.15, "Ta": 8.92, "Ti": 12.1, "Zr": 10.83}, "how_its_cells_were_made": "The learned potential PET-MAD-S 1.6 cooled 6 melts of about 100 atoms (starting temperature 4000 to 4400 K) at 89 to 97 K/ps, with its pressure corrected to DFT's, to 45% of their starting temperature, and then to 300 K in a few ps. VASP, in r²SCAN+rVV10 without spin, then relaxed each glass's atoms and volume at 0 K. Springs kept the hot anions from pairing. So fast a quench leaves more disorder than a real glass has, and the composition may really crystallise or unmix.", "cell": "Number 5 of 6. One cell's values scatter about the glass's.", "atoms_in_the_cell": {"O": 66, "Ta": 8, "Ti": 12, "Zr": 11}, "structure": {"method": "A learned potential's quench, last relaxed in r²SCAN+rVV10 by our DFT code.", "cubic_cell_side_angstrom": 10.944, "positions_angstrom": {"O": [[7.05, 6.28, 1.36], [4.15, 7.99, 6.71], [0.95, 10.62, 2.93], [3.92, 4.26, 10.11], [0.45, 1.71, 7.85], [6.03, 9.86, 5.28], [6.19, 3.61, 1.46], [2.09, 10.18, 10.08], [9.45, 2.71, 5.65], [8.99, 8.12, 1.74], [5.16, 7.03, 3.2], [3.94, 2.96, 5.96], [5.63, 0.16, 2.28], [7.37, 1.36, 0.56], [3.07, 1.53, 9.2], [7.08, 3.77, 6.17], [1.41, 9.58, 5.4], [10.87, 6.55, 10.1], [8.15, 7.29, 9.9], [1.62, 1.28, 5.2], [8.64, 9.17, 6.81], [6.64, 7.89, 6.98], [0.58, 2.35, 3.07], [1.35, 3.87, 0.43], [5.02, 5.75, 5.71], [5.71, 8.68, 0.92], [0.67, 8.82, 0.8], [2.79, 7.49, 0.28], [10.61, 9.11, 8.9], [1.64, 8.39, 7.62], [9.22, 0.64, 9.13], [9.68, 2.3, 0.39], [3.82, 2.36, 0.92], [10.23, 10.74, 1.09], [7.8, 9.88, 0.06], [6.73, 4.85, 3.89], [9.34, 5.36, 5.11], [8.41, 4.53, 10.69], [9.73, 9.86, 3.88], [10.77, 5.24, 7.73], [7.51, 7.45, 4.66], [2.41, 6.25, 8.88], [3.43, 1.44, 3.5], [10.18, 0.23, 6.23], [3.05, 9.9, 1.89], [9.07, 3.39, 8.18], [3.79, 8.66, 9.19], [1.4, 1.38, 0.48], [3.59, 8.7, 4.25], [5.71, 9.95, 8.24], [4.31, 5.95, 1.2], [3.28, 0.05, 7.23], [4.94, 0.18, 10.41], [4.29, 4.0, 3.48], [7.68, 0.89, 6.92], [6.33, 2.38, 4.13], [10.33, 7.58, 5.97], [1.52, 3.79, 6.02], [2.17, 3.66, 8.46], [5.39, 6.59, 9.37], [0.36, 7.61, 3.26], [1.85, 6.4, 5.83], [1.35, 4.82, 3.55], [8.71, 3.73, 2.51], [8.77, 1.39, 3.54], [8.32, 5.96, 7.49]], "Ta": [[7.6, 7.94, 0.56], [5.38, 4.0, 5.24], [3.82, 6.07, 10.24], [3.69, 10.61, 9.04], [6.99, 10.13, 6.8], [9.55, 1.63, 7.55], [5.81, 5.31, 2.34], [1.59, 5.1, 7.46]], "Ti": [[1.45, 10.44, 0.91], [8.13, 2.91, 4.13], [2.43, 8.17, 6.02], [9.02, 0.49, 10.94], [8.06, 3.25, 0.91], [6.18, 10.72, 0.65], [8.46, 7.31, 6.13], [10.42, 9.02, 2.49], [0.36, 2.64, 1.24], [8.75, 4.35, 6.58], [2.75, 2.84, 10.56], [5.22, 8.03, 8.21]], "Zr": [[10.76, 9.33, 6.96], [5.05, 2.06, 2.48], [9.32, 5.68, 9.35], [2.33, 1.96, 7.18], [2.24, 3.15, 4.18], [5.51, 7.77, 5.07], [0.21, 6.11, 4.48], [3.96, 8.06, 1.87], [1.17, 8.08, 9.77], [2.65, 10.57, 3.98], [10.53, 0.75, 4.27]]}}, "density": {"method": "The volume that VASP's r²SCAN+rVV10 gave after the learned potential's quench.", "known_error": "It was 4% from the measured density (root mean square) in 45 oxide glasses and dense films.", "g_per_cm3": 5.17}, "thermal_conductivity": {"method": "Calculated by the harmonic theory of Allen and Feldman, in r²SCAN+rVV10 without spin, by our plane-wave PAW DFT code. That relaxed the cell's atoms again at its volume, to 0.003 eV/Å, and found its force constants by perturbation theory, at 500 eV and Γ. They were interpolated to 4×4×4 wavevectors, with the long-ranged forces of the Born charges. A mode's diffusivity sums its couplings to the others by the heat flux, and we gave that sum's delta function a Gaussian's standard deviation of 1.2 meV, which is four spacings of the lower half of the modes. The modes have Bose–Einstein statistics, and the structure is frozen at every temperature. Anharmonicity, the long free paths of sound waves, any electrons' heat and a film's interfaces are left out.", "known_error": "It usually reads low, and it failed its check on films. For about 55 bulk oxide glasses at room temperature, it gave a median 0.8 of the measured value, and 0.65 to 1.1 for eight in ten. About a quarter of those were measured as diffusivities, which we multiplied by our own heat capacities. For 19 oxide and nitride films the median was 0.8 too, but that range was 0.5 to 1.6, and it predicted the changes between one laboratory's films no better than assuming none. In–Zn and In–Ga–Zn oxides read 0.45 to 0.75, and no oxide of Hf or Zr could be checked. Other temperatures are nearly unchecked, and the cold values can be much lower still, as Si₃N₄'s was at 100 K.", "cautions": ["Some of these results are doubtful; see the notes after them."], "at_300_k_w_per_m_k": 0.804, "along_x_y_and_z_at_300_k_w_per_m_k": [0.846, 0.826, 0.739], "by_temperature_w_per_m_k": {"100 K": 0.401, "150 K": 0.55, "200 K": 0.661, "250 K": 0.743, "300 K": 0.804, "400 K": 0.881, "500 K": 0.926, "600 K": 0.954}, "notes_on_the_results": {"cautions": ["In this cell, some interpolated modes away from Γ are imaginary, and are left out."]}}, "dielectric_response": {"method": "Perturbation theory in r²SCAN+rVV10 by our DFT code, on a shifted 2×2×2 mesh, with the ions' part from the harmonic modes at Γ. One soft mode can dominate that part in a cell.", "known_error": "These weren't themselves checked against measurements. In 356 oxide cells both constants were a median 2% above those of a method in VASP, whose static constant erred by about 25% against measured oxides. That one was 1.6 to 1.8 times too high for five of nine films with much La or Zr, and only 0.4 to 0.6 of the four highest measured constants, those of Nb₂O₅, SrTa₂O₆, LaLuO₃ and a bismuth borate.", "electronic_dielectric_constant": 4.42, "static_dielectric_constant": 21.2, "mean_born_charges_e": {"O": -2.47, "Ta": 5.87, "Ti": 4.77, "Zr": 5.33}}, "run_times": ["r²SCAN+rVV10 relaxation, perturbation theory with a field and Allen–Feldman sums in our DFT code (97 atoms): 534 s on 16 vCPUs (AMD EPYC)."]}